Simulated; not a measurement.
{"material": "amorphous Ge₅₀Se₃₁Te₁₉", "nominal_atomic_percent": {"Ge": 50.0, "Se": 31.0, "Te": 19.0}, "how_its_cells_were_made": "A learned potential (a NEP) cooled 6 melts of about 100 atoms (starting temperature 1200 K) at 0.7 K/ps, under 0.3 GPa, and another, PET-MAD, annealed them. VASP, in r²SCAN+rVV10 without spin, then relaxed each glass's atoms and volume at 0 K. The melts were cooled under a load, which was chosen to bring six trial glasses near their measured densities. So fast a quench leaves more disorder than a real glass has, and the composition may really crystallise or unmix.", "cell": "Number 3 of 6. One cell's values scatter about the glass's.", "atoms_in_the_cell": {"Ge": 50, "Se": 31, "Te": 19}, "structure": {"method": "A learned potential's quench, last relaxed in r²SCAN+rVV10 by our DFT code.", "cubic_cell_side_angstrom": 14.059, "positions_angstrom": {"Ge": [[8.84, 0.88, 2.86], [3.46, 0.74, 5.05], [2.64, 3.57, 11.19], [5.6, 10.76, 0.16], [7.41, 3.67, 9.61], [9.11, 1.87, 10.08], [6.38, 9.1, 5.37], [10.32, 12.12, 9.01], [13.96, 12.02, 4.3], [0.23, 2.78, 0.04], [3.45, 8.08, 0.1], [13.84, 7.99, 4.36], [0.31, 5.55, 4.46], [10.23, 2.62, 6.0], [8.64, 4.88, 4.03], [12.02, 0.08, 13.44], [10.91, 9.69, 12.32], [10.54, 13.28, 6.38], [5.11, 9.76, 8.75], [13.82, 6.77, 13.68], [0.99, 7.69, 11.71], [8.98, 11.05, 1.93], [1.32, 13.28, 13.27], [7.47, 3.85, 5.98], [13.74, 10.64, 9.74], [5.16, 3.34, 8.56], [13.29, 2.11, 6.02], [10.94, 5.67, 4.41], [10.83, 4.71, 8.85], [9.16, 13.36, 12.76], [2.59, 11.48, 11.86], [5.98, 4.06, 13.68], [1.5, 7.19, 1.3], [3.35, 7.33, 6.27], [6.53, 0.25, 2.05], [2.1, 4.26, 5.8], [0.05, 13.97, 2.26], [3.64, 1.22, 11.5], [2.21, 0.07, 7.64], [10.57, 9.51, 5.7], [3.21, 11.89, 6.75], [5.33, 6.32, 3.32], [0.09, 9.94, 5.84], [0.12, 4.09, 10.52], [2.49, 3.02, 1.31], [11.41, 8.03, 3.94], [9.1, 9.85, 9.11], [11.61, 7.95, 14.05], [6.83, 0.13, 13.53], [9.92, 5.31, 11.97]], "Se": [[0.42, 10.02, 12.09], [3.14, 10.42, 0.47], [5.6, 7.68, 7.38], [7.74, 7.06, 3.7], [3.36, 7.68, 11.81], [4.99, 12.82, 13.01], [0.15, 1.17, 12.2], [12.25, 9.8, 7.36], [10.97, 2.14, 8.47], [13.52, 12.25, 0.47], [0.78, 9.09, 2.49], [7.01, 9.82, 10.24], [3.46, 4.47, 13.36], [5.13, 4.13, 6.28], [10.13, 11.57, 4.65], [6.01, 2.01, 12.11], [2.31, 0.28, 1.12], [7.9, 1.59, 6.28], [11.26, 9.34, 1.91], [3.83, 4.96, 9.61], [8.77, 8.7, 7.02], [10.82, 0.82, 4.34], [2.16, 5.49, 2.75], [9.76, 6.46, 0.12], [13.05, 4.62, 12.96], [9.99, 13.37, 1.36], [12.52, 1.72, 1.31], [11.76, 11.75, 11.01], [12.59, 4.62, 3.06], [4.14, 8.43, 4.16], [8.44, 5.13, 7.93]], "Te": [[12.07, 5.88, 6.76], [13.34, 13.46, 6.55], [8.6, 10.57, 13.21], [1.03, 13.01, 9.84], [8.14, 13.48, 9.96], [0.32, 6.6, 9.5], [0.99, 2.96, 7.89], [5.05, 2.05, 3.12], [2.1, 9.54, 7.53], [8.89, 3.38, 1.9], [5.81, 7.42, 0.87], [1.26, 2.11, 4.17], [9.98, 2.4, 12.5], [2.65, 12.24, 4.17], [4.57, 0.81, 8.98], [5.82, 11.54, 6.75], [7.17, 5.49, 11.52], [6.22, 11.82, 2.69], [10.59, 8.05, 10.33]]}}, "density": {"method": "The volume that VASP's r²SCAN+rVV10 gave after the learned potential's quench.", "known_error": "It was about 4% under the measured density in 32 chalcogenide glasses and films.", "g_per_cm3": 5.08}, "thermal_conductivity": {"method": "Calculated by the harmonic theory of Allen and Feldman, in r²SCAN+rVV10 without spin, by our plane-wave PAW DFT code. That relaxed the cell's atoms again at its volume, to 0.003 eV/Å, and found its force constants by perturbation theory, at 300 eV and Γ. They were interpolated to 4×4×4 wavevectors, with the long-ranged forces of the Born charges. A mode's diffusivity sums its couplings to the others by the heat flux, and we gave that sum's delta function a Gaussian's standard deviation of 0.39 meV, which is four spacings of the lower half of the modes. The modes have Bose–Einstein statistics, and the structure is frozen at every temperature. Anharmonicity, the long free paths of sound waves, any electrons' heat and a film's interfaces are left out.", "known_error": "It usually reads low, and it failed its check on changes. For about 35 chalcogenide glasses and films at room temperature, it gave a median of about 0.75 of the measured value, and 0.6 to 1.15 for eight in ten. Most bulk selenides read about 0.7, as did Ge₂Sb₂Te₅, the best-measured film, while one laboratory's films and two Te-rich glasses mostly read high. It followed the changes among bulk Ge–Ga–Se glasses, but among like tellurides it did worse than assuming none. Other temperatures are unchecked, and many such glasses soften or crystallise below 600 K.", "at_300_k_w_per_m_k": 0.178, "along_x_y_and_z_at_300_k_w_per_m_k": [0.183, 0.174, 0.177], "by_temperature_w_per_m_k": {"100 K": 0.16, "150 K": 0.171, "200 K": 0.175, "250 K": 0.177, "300 K": 0.178, "400 K": 0.179, "500 K": 0.18, "600 K": 0.18}}, "dielectric_response": {"method": "Perturbation theory in r²SCAN+rVV10 by our DFT code, on one shifted k-point, with the ions' part from the harmonic modes at Γ. One soft mode can dominate that part in a cell.", "known_error": "These weren't checked against measurements, and defect levels in a quenched cell's gap can inflate them. In 99 chalcogenide cells the electronic constant was a median 6% above that of a method in VASP, and the static one 9%. In this cell, the program warned that the k-points may be too few for this response.", "electronic_dielectric_constant": 14.7, "static_dielectric_constant": 25.5, "mean_born_charges_e": {"Ge": 2.05, "Se": -2.17, "Te": -1.85}}, "run_times": ["r²SCAN+rVV10 relaxation, perturbation theory with a field and Allen–Feldman sums in our DFT code (100 atoms): 1,092 s on 16 vCPUs (AMD EPYC)."]}